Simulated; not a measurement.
{"formula": "Sr3MnSb2O9", "space_group": "P-3m1", "property": "lattice thermal conductivity", "of": {"temperature_K": 300}, "method": {"name": "harmonic phonons by finite displacements in r²SCAN+U", "program": "Our DFT code for the forces and phonopy 4.13 for the interpolation, with our own scripts for the force constants and sums", "known_error": "In our tests of r²SCAN, 11 of 136 crystals with a measured structure had an imaginary mode, and in 7 crystals whose lowest mode was at 20i to 73i cm⁻¹, VASP's lay within 9 cm⁻¹ of it."}, "notes": ["Its magnetic state has less symmetry than its space group, as has any distortion that comes with it, which can split modes, and where it makes two kinds of one named point, the softer is listed.", "The electrons are smeared by 0.15 eV, which weakens any anomaly that comes from the Fermi surface.", "r²SCAN can invent an imaginary mode in a magnetic metal: in our test it gave a stable ferromagnet (hcp Co) a large one, in two programs.", "The k-points can move a metal's low modes far: in our tests a denser mesh raised one by half in one metal, and made a large imaginary one real in another.", "The values leave out spin–orbit coupling.", "The remaining notes are on the crystal's structure and ground state.", "A non-collinear magnetic order, of which none was calculated, may be lower.", "r²SCAN+U can choose the wrong magnetic order, or give one to a crystal that really has none."], "caution": "Some of these results are doubtful; see the notes after them.", "values": {"conductivity_W_per_m_K": null}, "structure": {"cell": {"a": 5.695, "c": 7.021}, "sites": [["Sr", "1a", 0, 0, 0], ["Sr", "2d", "1/3", "2/3", 0.3489], ["Mn", "1b", 0, 0, 0.5], ["Sb", "2d", "1/3", "2/3", 0.8303], ["O", "3e", 0.5, 0, 0], ["O", "6i", 0.1704, 0.8296, 0.6778]], "relaxed_in": "r²SCAN+U (U = 1.7 eV on Mn)", "starting_structure": "a calculated one from the Alexandria database"}, "ground_state": {"method": "r²SCAN+U", "program": "our DFT code", "energy_above_hull_meV_per_atom": 26, "magnetic_order": "antiferromagnetic"}, "notes_on_the_results": {"notes": ["No conductivity was calculated, since the Boltzmann equation needs every phonon to be real.", "The imaginary modes weren't calculated again with more k-points, although too few can make one where the bands are steep.", "There are imaginary modes at 6 of the 6 wavevectors that were calculated. The lowest calculated mode is 154i cm⁻¹ at A. It has 100% of its kinetic energy on O. O moves furthest. So the crystal, as calculated, would distort at 0 K, unless zero-point motion prevents it. Heat can make such a structure stable, which harmonic phonons can't show.", "The remaining notes are on the crystal's structure and ground state.", "The crystal comes out as a metal with its U, which suits insulators: a U favours moments, and an order of charges or orbitals that would open a gap can be missed."]}, "run_times": {"this_property": ["Our DFT code, r²SCAN+U single point, 132 runs (spin-polarised): from 34 s (30 atoms, 128 k-points) to 2.4 min (60 atoms, 64 k-points) on 16 vCPUs (AMD EPYC), summing to 3.2 h.", "phonopy, phonon spectrum and thermal properties from given force constants (15 atoms): 3 s on 4 vCPUs (AMD EPYC).", "phonopy, phonon density of states from given force constants (15 atoms): 2 s on 4 vCPUs (AMD EPYC).", "Together these used 51 vCPU-hours."]}}